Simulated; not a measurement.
{"formula": "Sc2SbSe", "space_group": "P-6m2", "property": "optical response and colour of a metal", "method": {"name": "r²SCAN", "program": "dft", "known_error": "In our tests on 21 metals, its reflectance near 633 nm missed the measured one by 4 percentage points in the median, but by 19 to 28 in copper, TiN and AuAl₂, and in an earlier test by 38 in VN."}, "notes": ["The spectrum is that of independent particles, without local fields or spin–orbit coupling. The free electrons' damping isn't calculated, but taken as 0.1 eV. The transitions between bands are smeared by 0.1 eV, and their lifetimes, which would smooth peaks and dips, are left out.", "A reflectance is a flat surface's at normal incidence, and the colour is that of its mirror reflection in daylight. They and ε are means over polarisations. The film is free-standing and has that mean ε, and the sunlight is AM1.5G. The sphere is far smaller than the wavelength, and a value for a range is a mean over photon energy. The dip is the lowest clear local minimum from 390 to 750 nm, and its place is only rough.", "The lowest plasmon is taken as the first energy at which ε₁ rises through zero with an ε₂ under 2, or under 5 if that zero is sharp. The strongest peak of energy loss can lie far higher. Over 8 eV ε₁ often grazes zero, so the plasmon can be many eV wide, and another zero could have counted. Its energy hasn't been tested against measurement."], "caution": "The crystal's structure or ground state is in some doubt; see the notes after the results.", "structure": {"cell": {"a": 4.01, "c": 6.724}, "sites": [["Sc", "2g", 0, 0, 0.2569], ["Sb", "1c", "1/3", "2/3", 0], ["Se", "1f", "2/3", "1/3", 0.5]], "relaxed_in": "r²SCAN", "starting_structure": "a calculated one from the Open Quantum Materials Database"}, "values": {"unscreened_plasma_energy_of_free_electrons_eV": 3.31, "least_unscreened_plasma_energy_over_polarisations_eV": 3.14, "polarisation_of_plasmon_and_onset": "along c", "lowest_plasmon_eV": 17.12, "interband_onset_eV": null, "reflectance_percent": {"450 nm": 32, "550 nm": 34, "633 nm": 35, "650 nm": 35}, "permittivity_at_633_nm": {"ε1": 5.4, "ε2": 9.2}, "dip_in_reflectance": {"wavelength_nm": 480, "reflectance_percent": 31}, "interband_ε2": {"0.5 eV": 3.1, "0.75 eV": 8.6, "1 eV": 9.6, "1.25 eV": 9.2, "1.5 eV": 9.8, "2 eV": 9.1, "3 eV": 9.0, "5 eV": 8.2}, "colour_CIELAB": {"L*": 65, "a*": 1, "b*": 2, "C*": 3}, "sunlight_absorbed_by_an_opaque_piece_percent": 62, "daylight_through_a_10_nm_film_percent": 45, "width_of_hyperbolic_range_eV": 0.0, "absorption_of_a_small_sphere_in_water_um2_per_um3": {"400 to 700 nm": 15, "700 to 1350 nm": 8.1}, "mean_interband_ε2_from_800_to_2500_nm": 8.6}, "ground_state": {"method": "r²SCAN", "program": "dft", "energy_above_hull_meV_per_atom": 44, "magnetic_order": "none"}, "notes_on_the_results": {"notes": ["The free electrons' plasma energy is 3.31 eV (3.1 across c and 3.6 along c). The plasmon is given for light polarised along c, where the crystal conducts best. That polarisation's ε₁ first rises through zero at 0.92 eV, but with an ε₂ of 6.1 that is too damped to count as a plasmon. The lowest zero that is sharp, or has little loss, is the plasmon at 17.12 eV.", "Up to 8 eV, the mean ε₂ of the transitions between bands has local peaks of 11 at 1.6 eV, 9.8 at 3.2 eV and 9.4 at 5.4 eV. For light polarised along c, the ε₂ of the transitions between bands is already over 1 at 0.3 eV, the lowest energy that is looked at, so no onset is given. A clear window, in which it stays under 1 just above the plasmon, is looked for only where the plasmon lies under 5 eV.", "Between 0.5 and 5 eV, a small sphere of it in water absorbs with its most prominent peak at 0.86 eV, where its cross-section for each volume is 8.7 μm² per μm³ and ε is −3.0 + 5.8i for the polarisation that absorbs most. By 5 eV that cross-section has risen further, to 44. The sphere's plasmon needs ε₁ near −3.5 and a small ε₂.", "From 5.87 eV to 6.37 eV, ε₁ is negative for one polarisation and positive for another, and that is the widest of several such stretches. But to count as hyperbolic it has to be larger in size than ε₂ in both, and no such range is 0.05 eV wide. Within that stretch it comes nearest at 6.35 eV, where ε is −0.41 + 7.5i across c and 0.57 + 9.0i along c.", "The remaining notes are on the crystal's structure and ground state.", "The crystal lies 44 meV per atom above another structure of this formula, one built by analogy with a form of Sc₂SbS, in space group Pnma."]}, "run_times": {"this_property": ["r²SCAN single point with independent-particle optics (4 atoms, 847 k-points, 64 bands, k·p interpolation between the k-points): 56 s on 4 vCPUs (AMD EPYC)."]}}